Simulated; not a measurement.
{"series": "on bare Cu(110): a precursor of Mo dissociates at its bond to Cl", "what_changes": "the rest of the precursor", "about": "These values are gathered from the members' own records, and the series may have further members that aren't given here. A pair of members is compared in the methods that have both. The methods disagree on it if two put it in opposite orders, each by more than any stated margin, and it's otherwise too close to tell if one is within that margin. Signs are counted likewise. A percentage is null where the mean size is within the margin. Agreement between methods doesn't show that they're right.", "quantities": [{"quantity": "the largest rise on the whole way from the reactants to the products, any desorption included, in eV", "methods_and_checks": ["Plane-wave PAW DFT on slabs in the DFT code, with no zero-point terms. A learned potential proposed the structures, r²SCAN+rVV10 converged them, and any other method is a single point on those. This sort of step missed our check against measurements. Against 10 barriers from the gas to the dissociation of H₂, CH₄ and NH₃ on elemental metals, derived from experiments, r²SCAN+rVV10 was off by 0.34 eV on average (55% of their mean size), and too low in 9. Of 24 differences over 0.3 eV between those cases, r²SCAN+rVV10 had the right sign in 24, and was off by 0.26 eV (35%) on average. Most of the references are for a rigid face, where ours relaxes. That of H₂ on Ru is on the way in from the gas, where ours is a later saddle. No precursor was checked. RPBE has no dispersion term, so can put a state that dispersion binds, as it does a large adsorbed molecule, far too high. The methods' agreement is therefore also counted without it."], "members": [{"member": "MoCl₅", "r²SCAN+rVV10": 0.3, "rev-vdW-DF2": 0.21, "RPBE": 0.29}, {"member": "MoO₂Cl₂", "note": "No saddle was found. Its own record lists a doubt.", "r²SCAN+rVV10": 0.0}]}, {"quantity": "the adsorption energy, in eV", "methods_and_checks": ["Plane-wave PAW DFT on slabs in the DFT code, with no zero-point terms. A learned potential proposed the structures, r²SCAN+rVV10 converged them, and any other method is a single point on those. This sort of step missed our check against measurements. Against 10 barriers from the gas to the dissociation of H₂, CH₄ and NH₃ on elemental metals, derived from experiments, r²SCAN+rVV10 was off by 0.34 eV on average (55% of their mean size), and too low in 9. Of 24 differences over 0.3 eV between those cases, r²SCAN+rVV10 had the right sign in 24, and was off by 0.26 eV (35%) on average. Most of the references are for a rigid face, where ours relaxes. That of H₂ on Ru is on the way in from the gas, where ours is a later saddle. No precursor was checked. RPBE has no dispersion term, so can put a state that dispersion binds, as it does a large adsorbed molecule, far too high. The methods' agreement is therefore also counted without it."], "members": [{"member": "MoCl₅", "r²SCAN+rVV10": -5.22, "rev-vdW-DF2": -3.83, "RPBE": -2.18}, {"member": "MoO₂Cl₂", "note": "Its own record lists a doubt.", "r²SCAN+rVV10": -2.8, "rev-vdW-DF2": -1.94, "RPBE": -0.29}], "agreement": {"margin": 0.03, "all methods but RPBE": {"on_each_member's_sign": {"agree": 2, "disagree": 0}, "on_each_pair's_order": {"agree": 1, "disagree": 0}}, "all methods": {"on_each_member's_sign": {"agree": 2, "disagree": 0}, "on_each_pair's_order": {"agree": 1, "disagree": 0}}, "rev-vdW-DF2 against r²SCAN+rVV10": {"on_each_member's_sign": {"agree": 2, "disagree": 0}, "on_each_pair's_order": {"agree": 1, "disagree": 0}, "mean_difference": 1.12, "mean_absolute_difference_as_percent_of_the_mean_size": 28.1, "mean_absolute_difference_in_changes_between_members_as_percent_of_their_mean_size": 21.9}, "RPBE against r²SCAN+rVV10": {"on_each_member's_sign": {"agree": 2, "disagree": 0}, "on_each_pair's_order": {"agree": 1, "disagree": 0}, "mean_difference": 2.77, "mean_absolute_difference_as_percent_of_the_mean_size": 69.2, "mean_absolute_difference_in_changes_between_members_as_percent_of_their_mean_size": 21.9}}}, {"quantity": "the reaction energy, in eV", "methods_and_checks": ["Plane-wave PAW DFT on slabs in the DFT code, with no zero-point terms. A learned potential proposed the structures, r²SCAN+rVV10 converged them, and any other method is a single point on those. This sort of step missed our check against measurements. Against 10 barriers from the gas to the dissociation of H₂, CH₄ and NH₃ on elemental metals, derived from experiments, r²SCAN+rVV10 was off by 0.34 eV on average (55% of their mean size), and too low in 9. Of 24 differences over 0.3 eV between those cases, r²SCAN+rVV10 had the right sign in 24, and was off by 0.26 eV (35%) on average. Most of the references are for a rigid face, where ours relaxes. That of H₂ on Ru is on the way in from the gas, where ours is a later saddle. No precursor was checked. RPBE has no dispersion term, so can put a state that dispersion binds, as it does a large adsorbed molecule, far too high. The methods' agreement is therefore also counted without it."], "members": [{"member": "MoCl₅", "r²SCAN+rVV10": -5.97, "rev-vdW-DF2": -4.46, "RPBE": -2.6}, {"member": "MoO₂Cl₂", "note": "Its own record lists a doubt.", "r²SCAN+rVV10": -3.12, "rev-vdW-DF2": -2.21, "RPBE": -0.63}], "agreement": {"margin": 0.03, "all methods but RPBE": {"on_each_member's_sign": {"agree": 2, "disagree": 0}, "on_each_pair's_order": {"agree": 1, "disagree": 0}}, "all methods": {"on_each_member's_sign": {"agree": 2, "disagree": 0}, "on_each_pair's_order": {"agree": 1, "disagree": 0}}, "rev-vdW-DF2 against r²SCAN+rVV10": {"on_each_member's_sign": {"agree": 2, "disagree": 0}, "on_each_pair's_order": {"agree": 1, "disagree": 0}, "mean_difference": 1.21, "mean_absolute_difference_as_percent_of_the_mean_size": 26.6, "mean_absolute_difference_in_changes_between_members_as_percent_of_their_mean_size": 21.1}, "RPBE against r²SCAN+rVV10": {"on_each_member's_sign": {"agree": 2, "disagree": 0}, "on_each_pair's_order": {"agree": 1, "disagree": 0}, "mean_difference": 2.93, "mean_absolute_difference_as_percent_of_the_mean_size": 64.5, "mean_absolute_difference_in_changes_between_members_as_percent_of_their_mean_size": 30.9}}}]}